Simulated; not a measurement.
{"formula": "SrZnAsO", "space_group": "P-3m1", "property": "lattice thermal conductivity", "of": {"temperature_K": 300}, "method": {"name": "the phonons' Boltzmann equation with three-phonon, four-phonon and isotope scattering, and wave-like tunnelling between branches, on forces from r²SCAN", "program": "The DFT code, phono3py 4.13 and FourPhonon 1.3, with our own scripts for the force constants", "known_error": "In our test of r²SCAN near 300 K on 44 crystals that are bonded in three dimensions, it lay typically 13% above single crystals' measured values and 50% above polycrystals', and one in ten was off by a factor of 2."}, "notes": ["The crystal is taken as perfectly ordered, and any mixing of its elements on one kind of site, as in a solid solution, would usually lower the conductivity, and greatly if their masses differ widely.", "The conductivity is a mean over directions, for the perfect lattice as it is at 0 K, whether or not that survives to this temperature.", "The force constants were fitted to the forces in 108 randomly displaced supercells, with Born charges found by perturbation theory with r²SCAN.", "The strongest bonds set the cubic forces' share, which says little of a loosely held atom.", "The carriers' medians are weighted by the heat that each mode carries, and that of the free path needn't be the product of the other two. These medians follow whichever modes still carry the heat, so more scattering can raise them.", "Branches are counted from the lowest at each wavevector.", "The phonons' mesh has 1,125 wavevectors, and a listed mode's share of the heat is that of all its equivalent wavevectors together. The modes nearest Γ also stand for the longer waves that the mesh misses, so their shares, and those of the lowest frequencies, depend on the mesh.", "Tunnelling between branches is in the conductivity, and is left out of the shares of the heat and of the medians.", "Wavevectors q are in the reciprocal axes of the conventional cell.", "The remaining notes are on the crystal's structure and ground state.", "The gap of an oxide of Zn, Cd, In or tetravalent Sn in r²SCAN is often half the real one."], "caution": "Some of these results are doubtful; see the notes after them.", "values": {"conductivity_W_per_m_K": 8.3, "conductivity_by_axis_W_per_m_K": {"a": 9.5, "b": 9.5, "c": 6.0}, "isotopically_pure_conductivity_W_per_m_K": 8.4, "conductivity_in_100_nm_grains_W_per_m_K": 4.7, "conductivity_by_axis_within_one_100_nm_grain_W_per_m_K": {"a": 5.7, "b": 5.7, "c": 2.8}, "frequency_below_which_heat_is_carried_in_100_nm_grains_cm-1": {"50%": 74, "90%": 156}, "percent_of_heat_by_the_lowest_three_branches_in_100_nm_grains": 57, "lattice_thermal_diffusivity_mm2_per_s": 4.3, "isochoric_heat_capacity_MJ_per_m3_K": 1.92, "heat_carriers": {"median_free_path_nm": 64, "median_speed_km_per_s": 2.5, "median_lifetime_ps": 23, "percent_of_heat_capacity_that_carries_half_the_heat": 0.96}, "frequency_below_which_heat_is_carried_cm-1": {"50%": 50, "90%": 134}, "percent_of_heat_by_frequency_cm-1": {"0 to 20": 15, "20 to 40": 25, "40 to 60": 18, "60 to 80": 15, "80 to 100": 9, "100 to 120": 5, "120 to 140": 4, "140 to 160": 3, "160 to 180": 3, "over 180": 2}, "percent_of_heat_by_branch": {"1": 29, "2": 23, "3": 21, "4": 5, "5": 6, "6": 2, "7 to 24": 14}, "modes_that_carry_the_most_heat": [{"branch": 3, "at": "q = (1/15, 0, 0)", "equivalent_wavevectors": 6, "frequency_cm-1": 30, "speed_km_per_s": 5.0, "lifetime_ps": 85, "percent_of_heat": 6.2}, {"branch": 1, "at": "q = (1/15, 0, 0)", "equivalent_wavevectors": 6, "frequency_cm-1": 16, "speed_km_per_s": 2.7, "lifetime_ps": 240, "percent_of_heat": 5.2}, {"branch": 2, "at": "q = (1/15, 0, 0)", "equivalent_wavevectors": 6, "frequency_cm-1": 16, "speed_km_per_s": 2.7, "lifetime_ps": 180, "percent_of_heat": 3.7}, {"branch": 3, "at": "q = (1/15, 0, 1/5)", "equivalent_wavevectors": 6, "frequency_cm-1": 42, "speed_km_per_s": 4.5, "lifetime_ps": 46, "percent_of_heat": 2.7}, {"branch": 1, "at": "q = (0, 1/15, 1/5)", "equivalent_wavevectors": 6, "frequency_cm-1": 19, "speed_km_per_s": 2.1, "lifetime_ps": 170, "percent_of_heat": 2.1}, {"branch": 3, "at": "q = (0, 1/15, 1/5)", "equivalent_wavevectors": 6, "frequency_cm-1": 44, "speed_km_per_s": 4.4, "lifetime_ps": 38, "percent_of_heat": 2.1}, {"branch": 1, "at": "q = (1/15, 1/15, 1/5)", "equivalent_wavevectors": 12, "frequency_cm-1": 31, "speed_km_per_s": 2.7, "lifetime_ps": 56, "percent_of_heat": 1.9}, {"branch": 1, "at": "q = (1/15, 0, 1/5)", "equivalent_wavevectors": 6, "frequency_cm-1": 26, "speed_km_per_s": 2.7, "lifetime_ps": 89, "percent_of_heat": 1.8}], "heat_capacity_weighted_anharmonic_linewidth_percent_of_frequency": 2.1, "cubic_forces_at_classical_thermal_displacements_percent_of_harmonic": 19, "four_phonon_percent_of_heat_carrying_phonons_scattering": 6, "tunnelling_percent_of_conductivity": 3}, "structure": {"cell": {"a": 4.259, "c": 10.001}, "sites": [["Sr", "2d", "1/3", "2/3", 0.1316], ["Zn", "2d", "1/3", "2/3", 0.6728], ["As", "2c", 0, 0, 0.3779], ["O", "2d", "1/3", "2/3", 0.8837]], "relaxed_in": "r²SCAN", "starting_structure": "a calculated one from the Alexandria database"}, "ground_state": {"method": "r²SCAN", "program": "dft", "energy_above_hull_meV_per_atom": 23, "magnetic_order": "none"}, "notes_on_the_results": {"notes": ["The conductivity would be 7% higher without four-phonon scattering, and 2% lower in the relaxation-time approximation.", "Our own correction for the longest sound waves, which phono3py's mesh samples poorly, gives 13% of the conductivity.", "The grains' walls are taken to scatter every phonon. The conductivity in grains includes 0.19 W/(m K) of tunnelling, which was calculated again with the walls' scattering added to the modes' widths. The values by axis within one grain include tunnelling.", "By the fitted force constants, the lowest optical mode at Γ is 55 cm⁻¹, moving the atoms mostly perpendicular to c, with 51% of its kinetic energy on As and 38% on Zn; and the lowest mode of the waves that double the cell, at A, is 32 cm⁻¹, moving the atoms mostly perpendicular to c, with 38% of its kinetic energy on Sr, 29% on As and 28% on Zn. Under 40 cm⁻¹ the fit can be off by tens of cm⁻¹, and can hide a weak instability. A mode can be low because its atoms are heavy, so these shares needn't show which atom is held most loosely.", "A separate calculation of its harmonic spectrum, by frozen waves, found no imaginary mode at its own wavevectors."]}, "run_times": {"this_property": ["Drawing of randomly displaced supercells: 1 s on 4 vCPUs (AMD EPYC).", "r²SCAN single point, 112 runs: from 14 s (24 atoms, 48 k-points) to 46 s (40 atoms, 64 k-points) on 16 vCPUs (AMD EPYC), summing to 42 min.", "r²SCAN DFPT permittivity and Born charges with their ground state (8 atoms, 243 k-points, further k-points of its own for the field's response): 57 s on 16 vCPUs (AMD EPYC).", "phono3py and FourPhonon, phonon Boltzmann transport with three-phonon scattering and randomly sampled four-phonon processes, after a fit of force constants to given forces (8 atoms, 1,125 three-phonon q-points): 2.9 min on 16 vCPUs (Intel Xeon).", "Together these used 12 vCPU-hours."]}}